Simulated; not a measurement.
{"formula": "CaB4S7", "space_group": "Pmn2_1", "property": "point defect", "of": {"defect": "S on B's site", "site": ["B", "4b", 0.1228, 0.6694, 0.3721]}, "method": {"name": "HSE06 supercell at one k-point, with the atoms held where r²SCAN left them after a search in PBEsol, and corrected for its size", "program": "VASP 6.6.1, with our DFT code for the band gap and the permittivities, and pydefect 0.10.1 for the correction"}, "notes": ["Only the nearest neighbours are listed, so longer bonds may be left out.", "The remaining notes are on the crystal's structure and ground state.", "The gap in r²SCAN is typically 20 to 30% too narrow, by our tests."], "caution": "Some of these results are doubtful; see the notes after them.", "structure": {"cell": {"a": 13.165, "b": 5.469, "c": 5.27}, "sites": [["Ca", "2a", 0, 0.1569, 0], ["B", "4b", 0.1228, 0.6694, 0.3721], ["B", "4b", 0.2475, 0.1744, 0.389], ["S", "2a", 0, 0.8238, 0.4878], ["S", "4b", 0.1232, 0.3328, 0.4668], ["S", "4b", 0.1255, 0.7124, 1.0106], ["S", "4b", 0.2402, 0.8385, 0.5111]], "relaxed_in": "r²SCAN", "starting_structure": "a calculated one from the Alexandria database"}, "values": {"host_band_gap_eV": 3.77, "stable_charges": [3, 1, 0, -1, -3], "further_charges_may_be_stable": true, "transition_levels": [{"charges": "+3/+1", "above_valence_band_eV": 0.55, "below_conduction_band_eV": 3.22}, {"charges": "+1/0", "above_valence_band_eV": 1.36, "below_conduction_band_eV": 2.42}, {"charges": "0/-1", "above_valence_band_eV": 1.54, "below_conduction_band_eV": 2.23}, {"charges": "-1/-3", "above_valence_band_eV": 2.99, "below_conduction_band_eV": 0.79}]}, "ground_state": {"method": "r²SCAN", "program": "our DFT code", "energy_above_hull_meV_per_atom": 43, "magnetic_order": "none"}, "notes_on_the_results": {"notes": ["Charges from +3 to −3 were calculated, in a supercell of 96 atoms whose images lie 10.9 Å apart. There, at one mean-value k-point, away from Γ, VASP relaxed 28 defect structures with PBEsol, and then, with r²SCAN, the best at each charge that the defect held. A relaxation stops, often at its first step in the second functional, once it is predicted to gain under 4 meV more in the first or 8 meV in the second, and that gain is counted. One that runs out of steps may have up to 50 meV left. The size correction (after Kumagai and Oba) uses a static permittivity of 11.1 to 17.9 by axis. Of two sites it is on the one that is lowest at a charge of +3, by 0.22 eV in PBEsol. Its other charges were started only there, and on another site its levels may differ.", "VASP then ran HSE06 on eight of the defect's structures and on the perfect cell, with the atoms held. Those are the states that were stable in r²SCAN or might become so, and the hybrid hasn't tested any other charge. The valence-band top is the perfect cell's highest level, moved by r²SCAN's step from its k-point to the true top, and the gap of 3.8 eV is HSE06's by our DFT code.", "As the Fermi level rises through the gap, the defect's charge goes from +3 to +1, then 0, then −1, then −3. (+3/+1) lies 0.55 eV above the valence-band top and 3.22 eV below the conduction-band bottom. It takes more than one electron at once, but there the charge +2 lies 0.01 eV higher, so near that a negative U isn't shown. (+1/0) lies 1.36 eV above the valence-band top and 2.42 eV below the conduction-band bottom. (0/−1) lies 1.54 eV above the valence-band top and 2.23 eV below the conduction-band bottom. (−1/−3) lies 2.99 eV above the valence-band top and 0.79 eV below the conduction-band bottom. It takes more than one electron at once (negative U), and there the charge −2 lies 0.15 eV higher.", "Counting from the valence-band top, the study from r²SCAN's energies, in the same gap, has (+3/+2) at 0.46 eV; (+2/+1) at 0.68 eV; (+1/0) at 1.34 eV; (0/−1) at 1.65 eV; (−1/−3) at 2.96 eV.", "At a charge of +3, it has 3 S at 2.02 to 2.09 Å, where B had 4 S at 1.91 to 1.94 Å (of which 1 S is now 2.80 Å away), and one S atom has moved 0.8 Å away from the defect's site, and two S have formed a bond of 2.12 Å. At a charge of +1, it has 3 S at 2.00 to 2.12 Å, where B had 4 S at 1.91 to 1.94 Å (of which 1 S is now 2.77 Å away), and one S atom has moved 0.8 Å away from the defect's site. At a charge of 0, with one unpaired electron and 78% of the atoms' spin on three S, it has 3 S at 2.06 to 2.25 Å, where B had 4 S at 1.91 to 1.94 Å (of which 1 S is now 3.18 Å away), and lies 1.1 Å off the site. At a charge of −1, it has 3 S at 2.05 to 2.39 Å, where B had 4 S at 1.91 to 1.94 Å (of which 1 S is now 3.08 Å away), and lies 0.9 Å off the site. At a charge of −3, it has 2 S at 2.09 to 2.31 Å, where B had 4 S at 1.91 to 1.94 Å (of which 2 S are now 2.93 to 3.11 Å away), and lies 1.3 Å off the site, and one S atom has moved 0.8 Å away from the defect's site.", "The charge 0 is stable by only 0.09 eV, which is within this method's error, so it may not be stable at all. HSE06 often makes so wide a gap too narrow, by a few tenths of an eV or, in the widest, by over 2 eV, so levels may lie further from one edge or both than is given, and one just inside the true gap may be missed."], "on_the_method": {"known_error": "This sort of defect wasn't checked systematically, but donors' levels deeper than 0.1 eV were 0.3 eV from measured ones on average, and anion vacancies' 0.5 eV."}}, "run_times": {"this_property": ["Our DFT code, r²SCAN single point (24 atoms, 36 k-points): 22 s on 4 vCPUs (Intel Xeon).", "Our DFT code, HSE06 single point with band energies (24 atoms, 18 k-points, bands at 6 k-points): 99 s on 16 vCPUs (AMD EPYC).", "Our DFT code, r²SCAN single point with band energies (24 atoms, 64 k-points, bands at 4 k-points): 52 s on 4 vCPUs (Intel Xeon).", "Our DFT code, r²SCAN DFPT Γ-point phonons, permittivity and Born charges with their ground state (24 atoms, 36 k-points, further k-points of its own for the field's response): 71 s on 16 vCPUs (AMD EPYC).", "Our DFT code, r²SCAN DFPT Γ-point phonons with their ground state (24 atoms, 100 k-points): 90 s on 16 vCPUs (AMD EPYC).", "pydefect, finite-size charge corrections, 43 runs: 2 to 8 s each on 4 vCPUs (AMD EPYC), summing to 2.6 min.", "Its runs, timed or not, include those on the perfect crystal, and the semilocal search for the defect's structures."]}}